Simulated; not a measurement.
{"formula": "AgMg2InTe4", "space_group": "I-42m", "property": "point defect", "of": {"defect": "Zn on In's site"}, "method": {"name": "HSE06 supercell at one k-point, with the atoms held where r²SCAN+rVV10 left them after a search in PBEsol, and corrected for its size", "program": "VASP 6.6.1, with our DFT code for the band gap and the permittivities, and pydefect 0.10.1 for the correction", "known_error": "Only two deep acceptors' levels were checked, which were 0.06 and 0.13 eV deeper than measured."}, "notes": ["Charges from +1 to −1 were calculated, in a supercell of 48 atoms whose images lie 12.1 Å apart. There, at one mean-value k-point, away from Γ, VASP relaxed seven defect structures with PBEsol, and then, with r²SCAN+rVV10, the best at each charge that the defect held. A relaxation stops, often at its first step in the second functional, once it is predicted to gain under 4 meV more in the first or 8 meV in the second, and that gain is counted. One that runs out of steps may have up to 50 meV left. The size correction (after Kumagai and Oba) uses a static permittivity of 8.8 to 9.1 by axis.", "Only the nearest neighbours are listed, so longer bonds may be left out.", "The remaining notes are on the crystal's structure and ground state.", "r²SCAN+rVV10 puts Cu's and Ag's filled d levels too high, so such a compound's gap is typically 0.6 to 1.1 eV too narrow, and can close.", "With spin–orbit coupling a gap in r²SCAN+rVV10 is usually too narrow, so it needn't be nearer the real one than the gap without."], "caution": "Some of these results are doubtful; see the notes after them.", "values": {"host_band_gap_eV": 2.06, "stable_charges": [0, -1], "transition_levels": [{"charges": "0/-1", "above_valence_band_eV": null, "below_conduction_band_eV": null}]}, "structure": {"cell": {"a": 6.484, "c": 12.718}, "sites": [["Ag", "2a", 0, 0, 0], ["Mg", "4d", 0, 0.5, 0.25], ["In", "2b", 0, 0, 0.5], ["Te", "8i", 0.2496, 0.2496, 0.1259]], "relaxed_in": "r²SCAN+rVV10", "starting_structure": "a calculated one from the Alexandria database"}, "ground_state": {"method": "r²SCAN+rVV10", "program": "our DFT code", "energy_above_hull_meV_per_atom": 9, "magnetic_order": "none"}, "notes_on_the_results": {"notes": ["VASP then ran HSE06 on two of the defect's structures and on the perfect cell, with the atoms held. Those are the states that were stable in r²SCAN or might become so, and the hybrid hasn't tested any other charge. The valence-band top is the perfect cell's highest level, moved by r²SCAN's step from its k-point to the true top, and the gap of 2.1 eV is HSE06's by our DFT code. These values leave out spin–orbit coupling, which narrows the ground state's gap by 0.22 eV.", "A carrier is widely spread in the hybrid. In so small a cell its exchange with itself and the size correction then make its level too deep, so that isn't settled. In our tests such acceptors came out 0.15 to 0.35 eV deeper than measured.", "As the Fermi level rises through the gap, the defect's charge goes from 0 to −1. (0/−1) isn't settled, and came out 0.28 eV above the valence-band top and 1.78 eV below the conduction-band bottom. No positive state was found to be stable in the gap.", "Counting from the valence-band top, the study from r²SCAN+rVV10's energies, in the same gap, has (0/−1) shallow, about 0.15 eV from the valence-band top by a hydrogen-like model.", "At a charge of −1, it has 4 Te at 2.64 Å, where In had 4 Te at 2.80 Å. At a charge of 0, with one unpaired electron, it has 4 Te at 2.63 to 2.66 Å, where In had 4 Te at 2.80 Å.", "At a charge of 0 a carrier has a wide orbital, which in so small a cell gains up to 0.08 eV too much by exchange with itself, so it may be bound that much less."]}, "run_times": {"this_property": ["Our DFT code, r²SCAN single point, 2 runs (8 atoms): 8 s (32 k-points) and 9 s (147 k-points) on 4 vCPUs.", "Our DFT code, r²SCAN single point with band energies, 3 runs (8 atoms): from 5 s (32 k-points, bands at 3 k-points) to 9 s (32 k-points, bands at 39 k-points) on 4 vCPUs, summing to 22 s.", "Our DFT code, HSE06 single point with band energies (8 atoms, 32 k-points, bands at 1 k-point): 38 s on 16 vCPUs (AMD EPYC).", "Our DFT code, r²SCAN DFPT Γ-point phonons, permittivity and Born charges with their ground state (8 atoms, 75 k-points, 7×7×7 k-mesh for the density and further k-points of its own for the field's response): 67 s on 16 vCPUs (AMD EPYC).", "pydefect, finite-size charge corrections, 7 runs: 2 to 3 s each on 4 vCPUs, summing to 16 s.", "Its runs, timed or not, include those on the perfect crystal, and the semilocal search for the defect's structures."]}}